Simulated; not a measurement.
{"formula": "Mg5AuIn2", "space_group": "Pbam", "property": "plasma frequency and Fermi velocity", "method": {"name": "r²SCAN", "program": "The DFT code and BoltzTraP2 26.3.1", "known_error": "In our tests on 28 metals, its plasma frequencies missed the measured ones by 13% in the median and were mostly too high, most of all in the magnets Fe and FeSn, at 1.7 and 2.6 times the measured."}, "notes": ["BoltzTraP2 interpolated the bands from 1914 irreducible k-points. The sums over the Fermi surface are at 300 K, without spin–orbit coupling. The plasma frequency is Drude's, unscreened. All electrons are taken to have one mean free path λ, which isn't calculated. Correlations that make electrons heavier are left out."], "structure": {"cell": {"a": 6.101, "b": 11.98, "c": 4.639}, "sites": [["Mg", "2a", 0, 0, 0], ["Mg", "4g", 0.0913, 0.2695, 0], ["Mg", "4h", 0.1679, 0.5982, 0.5], ["Au", "2c", 0, 0.5, 0], ["In", "4h", 0.1497, 0.8539, 0.5]], "relaxed_in": "r²SCAN", "starting_structure": "a calculated one from the Alexandria database"}, "values": {"plasma_frequency_eV": 5.82, "rms_fermi_velocity_1e5_m_per_s": 9.09, "resistivity_times_mean_free_path_1e-16_ohm_m2": 14.0, "lowest_plasma_frequency_eV": 5.46, "highest_plasma_frequency_eV": 6.21, "resistivity_times_mean_free_path_along_best_axis_1e-16_ohm_m2": 12.8, "resistivity_times_mean_free_path_along_worst_axis_1e-16_ohm_m2": 15.2}, "ground_state": {"method": "r²SCAN", "program": "dft", "energy_above_hull_meV_per_atom": 39, "magnetic_order": "none"}, "notes_on_the_results": {"notes": ["The plasma frequency is 6.21 eV along b, 5.76 along a and 5.46 along c, with a root mean square of 5.82. On their own k-mesh, these sums have 0.33 states per eV and atom at the Fermi level.", "The resistivity times λ is 12.8 × 10⁻¹⁶ Ω m² along b, 14.2 along a and 15.2 along c, with a harmonic mean of 14.0."]}, "run_times": {"this_property": ["r²SCAN single point with band energies, 10 runs (16 atoms, 140 k-points): from 9 s (bands at 50 k-points) to 36 s (bands at 957 k-points) on 16 vCPUs, summing to 3.9 min.", "BoltzTraP2, band interpolation and Boltzmann transport, 5 runs (16 atoms): from 9 s (11 bands, 50 irreducible k-points) to 30 s (12 bands, 1,914 irreducible k-points) on 4 vCPUs (Intel Xeon), summing to 81 s.", "Together these used 68 vCPU-minutes."]}}